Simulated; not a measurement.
{"formula": "Cs2TiCl2F4", "space_group": "C2/m", "property": "relaxed structure and formation energy", "method": {"name": "r²SCAN+rVV10", "program": "dft"}, "notes": ["The hull is built from a list of measured and predicted phases of these elements, in the same method. Most of those were relaxed by a learned potential and then loosely by DFT, which in a few left the potential's cell as it was.", "In our tests the cohesive energies of 22 transition metals missed by 0.4 eV per atom on average, and a compound carries its elements' errors in proportion.", "Our list of phases has no other structure of this formula, so none was compared.", "The gap of a halide in r²SCAN+rVV10 is typically 25 to 35% too narrow, by our tests."], "structure": {"cell": {"a": 10.789, "b": 6.77, "c": 5.603, "beta": 87.58}, "sites": [["Cs", "4i", 0.3501, 0, 0.7565], ["Ti", "2a", 0, 0, 0], ["Cl", "4i", 0.1594, 0, 0.2813], ["F", "8j", 0.0846, 0.1977, 0.83]], "relaxed_in": "r²SCAN+rVV10", "before_relaxation": {"source": "a calculated one from the Alexandria database", "space_group": "C2/m", "cell": {"a": 11.23, "b": 6.984, "c": 6.657, "beta": 99.82}, "sites": [["Cs", "4i", 0.3175, 0, 0.7929], ["Ti", "2a", 0, 0, 0], ["Cl", "4i", 0.1664, 0, 0.2811], ["F", "8j", 0.0784, 0.1922, 0.8743]]}}, "values": {"formation_energy_eV_per_atom": -3.103, "energy_above_hull_meV_per_atom": 42, "cohesive_energy_eV_per_atom": 4.51, "band_gap_eV": 3.66, "gap_is_direct": false, "least_direct_gap_eV": 3.7, "density_g_per_cm3": 3.74, "volume_Å3_per_atom": 22.72, "magnetic_order": "none", "dimensions_of_bonding": 3, "is_polar": false, "nearest_neighbours_Å": {"Ti–F": 1.86, "Ti–Cl": 2.38, "Cs–F": 3.17}, "neighbours": {"Cs": "6 F (2 at 3.17, 2 at 3.19 and 2 at 3.29 Å) and 4 Cl (2 at 3.39, 1 at 3.43 and 1 at 3.52 Å) [2 more F at 3.91 Å]", "Ti": "4 F at 1.86 Å and 2 Cl at 2.38 Å [TiF₄Cl₂ octahedron]", "Cl": "1 Ti at 2.38 Å and 4 Cs (2 at 3.39, 1 at 3.43 and 1 at 3.52 Å)", "F": "1 Ti at 1.86 Å and 3 Cs (1 at 3.17, 1 at 3.19 and 1 at 3.29 Å)"}, "shortest_distances_of_other_pairs_Å": {"Cs–Ti": 3.96}, "lowest_mixture_of_other_formulas": [{"formula": "Cs2TiF6", "space_group": "P-3m1", "share_of_atoms": 0.667, "formation_energy_eV_per_atom": -3.599}, {"formula": "Cs2TiCl6", "space_group": "Fm-3m", "share_of_atoms": 0.333, "formation_energy_eV_per_atom": -2.236, "structure_is_from": "the Materials Project"}], "energy_above_that_mixture_meV_per_atom": 42}, "notes_on_the_results": {"notes": ["DFT reaches this structure both by itself and after a learned potential has taken the relaxation's first steps. No distortion of lower symmetry was looked for, except any that an order of spins or orbitals brings, so the crystal may be unstable against one.", "The formation energy is relative to bcc Cs, ω-Ti (lower in r²SCAN+rVV10 than its usual form), Cl₂ molecules and F₂ molecules.", "No moments survive from a start with parallel spins.", "The band gap is indirect, from the zone-boundary point k = (0, 0, 0.5) to the zone-boundary point k = (0.5, 0.5, 0). The least direct gap lies at the zone-boundary point k = (0, 0, 0.5). Here k is in the reciprocal axes of the conventional cell."], "on_the_method": {"known_error": "On compounds with a large volume per atom in our tests, it missed measured formation enthalpies by 0.06 eV per atom and volumes by 1.7% on average. Its competing phases and elements may have used any of our builds. Put on one zero, their energies agreed within 0.13 meV per atom in nine of ten, but about one magnetic run in fifty ended in another state."}}, "run_times": {"relaxation_and_ground_state": ["The learned potential PET-MAD, first guess at the structure, which DFT may not use (9 atoms): 12 s on 4 vCPUs (AMD EPYC).", "r²SCAN+rVV10 single point, 3 runs (9 atoms): from 14 s (48 k-points, spin-polarised) to 15 s (192 k-points) on 4 vCPUs (Intel Xeon), summing to 44 s.", "r²SCAN+rVV10 relaxation, 2 runs (9 atoms): 5 s (50 k-points, 2 steps) and 13 s (48 k-points, 10 steps) on 16 vCPUs.", "r²SCAN+rVV10 relaxation, 2 runs (9 atoms): 7 s (30 k-points, 2 steps) and 15 s (24 k-points, 9 steps) on 4 vCPUs (Intel Xeon).", "r²SCAN+rVV10 single point with band energies (9 atoms, 50 k-points, bands at 95 k-points): 8 s on 16 vCPUs (Intel Xeon).", "r²SCAN+rVV10 single point with band energies (9 atoms, 50 k-points, bands at 52 k-points): 20 s on 4 vCPUs (Intel Xeon).", "Together these used 13 vCPU-minutes."]}}